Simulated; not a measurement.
{"formula": "Ba6Ca2Ru3TaO18", "space_group": "P3m1", "property": "band gap and magnetic moments under pressure", "method": {"name": "r²SCAN, from cells of slightly less and more volume with the shape and atoms relaxed, at 0 K", "program": "dft", "known_error": "In our tests of r²SCAN on nine mostly stiff crystals without moments, the gap's dE/d ln V was on average 1.0 eV from the measured one and its dE/dP 7 meV per GPa, though a soft crystal's error per GPa can be many times that, and those tests say nothing of a magnet's slopes."}, "notes": ["The slopes leave out spin–orbit coupling, which can change them.", "The remaining notes are on the crystal's structure and ground state.", "The magnetic orders were compared without spin–orbit coupling, which is strong on Ru, and can change which is lowest.", "r²SCAN can choose the wrong magnetic order, or give one to a crystal that really has none."], "caution": "Some of these results are doubtful; see the notes after them.", "values": {"gap_slope_with_pressure_meV_per_GPa": null, "gap_slope_with_log_volume_eV": null, "least_direct_gap_slope_with_log_volume_eV": null, "log_moment_slope_with_log_volume": null, "hydrostatic_bulk_modulus_GPa": null}, "structure": {"cell": {"a": 5.929, "c": 14.713}, "sites": [["Ba", "1a", 0, 0, 0], ["Ba", "1a", 0, 0, 0.4952], ["Ba", "1b", "1/3", "2/3", 0.1462], ["Ba", "1b", "1/3", "2/3", 0.8367], ["Ba", "1c", "2/3", "1/3", 0.3378], ["Ba", "1c", "2/3", "1/3", 0.64], ["Ca", "1a", 0, 0, 0.2488], ["Ca", "1a", 0, 0, 0.7458], ["Ru", "1b", "1/3", "2/3", 0.4065], ["Ru", "1b", "1/3", "2/3", 0.5884], ["Ru", "1c", "2/3", "1/3", 0.0931], ["Ta", "1c", "2/3", "1/3", 0.903], ["O", "3d", 0.1775, 0.8225, 0.3398], ["O", "3d", 0.1787, 0.8213, 0.6575], ["O", "3d", 0.4843, 0.5157, 0.4982], ["O", "3d", 0.517, 0.483, 1.0018], ["O", "3d", 0.8218, 0.1782, 0.1614], ["O", "3d", 0.8272, 0.1728, 0.8403]], "relaxed_in": "r²SCAN", "starting_structure": "a calculated one from the Materials Project"}, "ground_state": {"method": "r²SCAN", "program": "dft", "energy_above_hull_meV_per_atom": 10, "band_gap_eV": 1.24, "band_gap_with_spin_orbit_eV": 1.23, "magnetic_order": "antiferromagnetic"}, "notes_on_the_results": {"notes": ["Under pressure the cell has a strain that costs next to nothing, so no slope is given.", "Its elastic constants didn't settle whether the structure is mechanically stable, and these results are for it with its symmetry kept.", "The remaining notes are on the crystal's structure and ground state.", "Without a U, the gap in r²SCAN of a compound with moments on an open d shell can be several times too narrow."]}, "run_times": {"this_property": ["r²SCAN relaxation in a fixed cell, 5 runs (60 atoms, 64 k-points, spin-polarised): from 13 min to 16 min (both of those: 10 steps) on 16 vCPUs (Intel Xeon), summing to 75 min."]}}